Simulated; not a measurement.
{"formula": "BaSi2O5", "space_group": "Pnma", "property": "band gap", "method": {"name": "HSE06, without phonons or spin–orbit coupling, but for the values that name the coupling", "program": "dft"}, "notes": ["Coordinates of k are in the reciprocal axes of the conventional cell."], "values": {"band_gap_eV": 6.6, "gap_type": "indirect", "valence_top_at": "zone-boundary point k = (0, 0.5, 0)", "conduction_bottom_at": "Γ", "least_direct_gap_eV": 6.78, "least_direct_gap_at": "Γ", "band_gap_with_spin_orbit_eV": 6.59}, "structure": {"cell": {"a": 13.557, "b": 7.7, "c": 4.633}, "sites": [["Ba", "4c", 0.0437, 0.25, 0.2152], ["Si", "8d", 0.1834, 0.5481, 0.6378], ["O", "4c", 0.3384, 0.25, 0.0448], ["O", "8d", 0.0865, 0.0375, 0.7619], ["O", "8d", 0.219, 0.0541, 0.3459]], "relaxed_in": "r²SCAN", "starting_structure": "a measured one from the Crystallography Open Database"}, "ground_state": {"method": "r²SCAN", "program": "dft", "energy_above_hull_meV_per_atom": 0, "band_gap_eV": 5.5, "magnetic_order": "none"}, "notes_on_the_results": {"notes": ["The gap with spin–orbit coupling is HSE06's, less the 0.01 eV that the coupling takes from the gap in r²SCAN on this structure."], "on_the_method": {"known_error": "In our tests on 19 crystals other than halides to which it gave over 6 eV, HSE06 missed the measured gap, mostly an edge of absorption, by 0.65 eV on average, and was usually too narrow."}}, "run_times": {"this_property": ["HSE06 single point with band energies (32 atoms, 18 k-points, bands at 1 k-point): 2.3 min on 16 vCPUs (Intel Xeon).", "r²SCAN+SOC single point with band energies (32 atoms, 24 k-points, with a search for the band edges): 18 min on 16 vCPUs (Intel Xeon).", "Together these used 5.5 vCPU-hours.", "Of these, the runs added for a study of the band edges with spin–orbit coupling used 4.9 vCPU-hours."]}}